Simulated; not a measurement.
{"formula": "KTl2Cl3", "space_group": "Immm", "property": "refractive index and optical absorption", "method": {"name": "r²SCAN+rVV10 by independent particles, moved to HSE06's gap, without excitons, local fields, phonons or spin–orbit coupling", "program": "dft", "known_error": "In our tests on 54 crystals with direct gaps over 1.2 eV, it missed the refractive index measured below the gap by 3% on average, while Abbe numbers were about a quarter too high, and absorption near the edge was often only half the measured."}, "notes": ["The onsets share the error of HSE06's gap. In our tests on ten halides of Tl or Pb, HSE06 without spin–orbit coupling missed the measured gap by 0.3 eV on average, either way.", "In our tests on five halides of Tl or Pb, HSE06's gap with the coupling was 0.4 to 1.0 eV narrower than the measured one.", "Coordinates of k are in the reciprocal axes of the conventional cell.", "The remaining notes are on the crystal's structure and ground state.", "Without spin–orbit coupling, the gap in r²SCAN+rVV10 of a halide of Tl or Pb is typically about 10% too narrow.", "With spin–orbit coupling a gap in r²SCAN+rVV10 is usually too narrow, so it needn't be nearer the real one than the gap without."], "caution": "Some of these results are doubtful; see the notes after them.", "values": {"refractive_index_at_long_wavelengths": 1.92, "electronic_permittivity": 3.68, "refractive_index_at_589_nm": 1.98, "refractive_index_at_589_nm_by_polarisation": {"along a": 1.96, "along b": 2.01, "along c": 1.97}, "birefringence_at_long_wavelengths": 0.039, "birefringence_at_589_nm": 0.05, "abbe_number": 19, "onset_of_direct_absorption_at_1_per_μm_eV": 3.94, "onset_above_band_gap_eV": 0.09, "onset_of_direct_absorption_at_10_per_μm_eV": 4.48, "direct_absorption_at_589_nm_per_μm": 0, "efficiency_of_an_ideal_solar_cell_0.5_μm_thick_by_direct_absorption_percent": 0.1}, "structure": {"cell": {"a": 4.44, "b": 6.312, "c": 13.513}, "sites": [["K", "2a", 0, 0, 0], ["Tl", "4i", 0, 0, 0.3318], ["Cl", "2d", 0.5, 0, 0.5], ["Cl", "4j", 0.5, 0, 0.1593]], "relaxed_in": "r²SCAN+rVV10", "starting_structure": "a calculated one from the Alexandria database"}, "ground_state": {"method": "r²SCAN+rVV10", "program": "dft", "energy_above_hull_meV_per_atom": 25, "magnetic_order": "none"}, "notes_on_the_results": {"notes": ["Every transition is moved up by 0.54 eV, which makes the least direct gap 3.93 eV, as in HSE06. The band gap in HSE06 is 3.85 eV, and without phonons nothing is absorbed between the two.", "The transition across r²SCAN+rVV10's least direct gap, at the zone-boundary point k = (0.5, 0.5, 0), is allowed: its Kane energy 2|p|²/m is 1.38 eV, as a mean over polarisations (2.1 along a, 2.0 along b and 0.00 along c).", "The polarisations' onsets lie close together: their spread, from where one reaches 1 per μm to where all do, is 0.02 eV.", "Up to 11 eV, the mean ε₂, smoothed by 0.1 eV, has peaks of 6.9 at 6.3 eV and 3.4 at 8.2 eV.", "Spin–orbit coupling, which is left out, narrows the least direct gap by 0.26 eV, and may move the onsets by as much."]}, "run_times": {"this_property": ["HSE06 single point with band energies (6 atoms, 36 k-points, bands at 6 k-points): 7 s on 16 vCPUs (AMD EPYC).", "r²SCAN+rVV10 single point with independent-particle optics (6 atoms, 96 k-points, 48-point k-mesh for the optics, 62 bands, k·p interpolation between the k-points): 33 s on 4 vCPUs (AMD EPYC).", "r²SCAN+rVV10 single point with independent-particle optics (6 atoms, 96 k-points, 1 k-point for the optics, 15 empty bands): 15 s on 4 vCPUs (AMD EPYC).", "Together these used 5.1 vCPU-minutes."]}}